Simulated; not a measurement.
{"formula": "Sc2CoPt", "space_group": "P4/mmm", "property": "relaxed structure and formation energy", "method": {"name": "r²SCAN", "program": "our DFT code", "known_error": "On magnetic metals in our tests, it missed measured formation enthalpies by 0.08 eV per atom and volumes by 2% on average. Its competing phases and elements may have used any of our builds. Put on one zero, their energies agreed within 0.13 meV per atom in nine of ten, but about one magnetic run in fifty ended in another state."}, "notes": ["A learned potential took the relaxation's first steps, and DFT finished it. No distortion of lower symmetry was looked for, except any that an order of spins or orbitals brings, so the crystal may be unstable against one.", "The values with spin–orbit coupling rest on a further run, with no atom moved and the spins started along c. All the others leave it out. In our tests on six compounds, our DFT code and VASP differed by 0.01 eV per atom on average in the coupling's effect on the formation energy.", "The hull is built from a list of measured and predicted phases of these elements, in the same method. Most of those were relaxed by a learned potential and then loosely by DFT, which in a few left the potential's cell as it was.", "In our tests the cohesive energies of 22 transition metals missed by 0.4 eV per atom on average, and a compound carries its elements' errors in proportion.", "The states at the Fermi level are averaged over about 0.1 eV.", "The formation energy is relative to hcp Sc (ferromagnetic in r²SCAN, unlike the real metal; the moments lower that metal by about 40 meV per Sc atom), ferromagnetic fcc Co (lower in r²SCAN than its usual form) and fcc Pt.", "r²SCAN puts the magnetic metals Cr, Fe and Co too low in energy beside many of their compounds, so one that has been made can seem unstable, most of all where that element is among its competing phases. In our tests, the formation energies of CoSb, Co₂P, Zr₂Co, HfCo₂, FeGe, FeSi and Cr₃Si lay about 0.1 to 0.2 eV per atom above measured ones, but those of Pt's alloys with Cr or Fe (CrPt₃, FePt, FePt₃ and Fe₃Pt) lay about as far below.", "r²SCAN can give a metal moments that are too large, or that the real one lacks, and can choose the wrong order."], "structure": {"cell": {"a": 3.235, "c": 6.373}, "sites": [["Sc", "2g", 0, 0, 0.2401], ["Co", "1c", 0.5, 0.5, 0], ["Pt", "1d", 0.5, 0.5, 0.5]], "relaxed_in": "r²SCAN", "before_relaxation": {"source": "a calculated one from the Alexandria database", "space_group": "P4/mmm", "cell": {"a": 3.22, "c": 6.426}, "sites": [["Sc", "2g", 0, 0, 0.239], ["Co", "1c", 0.5, 0.5, 0], ["Pt", "1d", 0.5, 0.5, 0.5]]}}, "values": {"formation_energy_eV_per_atom": -0.848, "energy_above_hull_meV_per_atom": 9, "cohesive_energy_eV_per_atom": 5.46, "band_gap_eV": 0.0, "states_at_fermi_level_per_eV_per_atom": 0.38, "unenhanced_sommerfeld_coefficient_mJ_per_K2_per_mol_of_atoms": 0.89, "density_g_per_cm3": 8.56, "volume_Å3_per_atom": 16.67, "magnetic_order": "ferromagnetic", "kind_of_order_is_decided_in_this_method": true, "net_moment_μB_per_formula_unit": 0.69, "formation_energy_with_spin_orbit_eV_per_atom": -0.835, "band_gap_with_spin_orbit_eV": 0.0, "states_at_fermi_level_with_spin_orbit_per_eV_per_atom": 0.4, "dimensions_of_bonding": 3, "is_polar": false, "nearest_neighbours_Å": {"Sc–Co": 2.75, "Sc–Pt": 2.82}, "neighbours": {"Sc": "4 Co at 2.75 Å, 4 Pt at 2.82 Å and 6 Sc (1 at 3.06, 4 at 3.24 and 1 at 3.31 Å)", "Co": "8 Sc at 2.75 Å, 2 Pt at 3.19 Å and 4 Co at 3.24 Å", "Pt": "8 Sc at 2.82 Å, 2 Co at 3.19 Å and 4 Pt at 3.24 Å"}, "lowest_mixture_of_other_formulas": [{"formula": "Sc3CoPt2", "space_group": "Cmmm", "share_of_atoms": 0.6, "formation_energy_eV_per_atom": -1.009, "structure_is_from": "Alexandria"}, {"formula": "Sc4Co3Pt", "space_group": "R-3m", "share_of_atoms": 0.4, "formation_energy_eV_per_atom": -0.591, "structure_is_by_analogy": true}], "energy_above_that_mixture_meV_per_atom": -6}, "notes_on_the_results": {"notes": ["The crystal lies 9 meV per atom above another structure of this formula, one from the Materials Project in space group Fm-3m. That structure has a formation energy of −0.857 eV per atom and 16.8 Å³ per atom, and is listed with 4 atoms in its primitive cell. On its own mesh of k-points, that structure's gap is zero in r²SCAN."]}, "run_times": {"relaxation_and_ground_state": ["The learned potential PET-OMat, first guess at the structure, which DFT may not use (4 atoms): 8 s on 4 vCPUs (Intel Xeon).", "Our DFT code, r²SCAN single point, 9 runs: from 6 s (4 atoms, 486 k-points, light settings) to 20 s (8 atoms, 256 k-points, spin-polarised, light settings) on 4 vCPUs (AMD EPYC), summing to 1.8 min.", "Our DFT code, r²SCAN single point, 2 runs (spin-polarised): 12 s (16 atoms, 128 k-points, light settings) and 14 s (8 atoms, 648 k-points) on 16 vCPUs (AMD EPYC).", "Our DFT code, r²SCAN relaxation (4 atoms, 512 k-points, spin-polarised, 5 steps): 18 s on 4 vCPUs (AMD EPYC).", "Our DFT code, r²SCAN relaxation, 3 runs (spin-polarised): from 17 s (8 atoms, 256 k-points, 7 steps) to 19 s (4 atoms, 3,150 k-points, 7 steps) on 16 vCPUs (AMD EPYC), summing to 54 s.", "Our DFT code, r²SCAN single point with band energies (4 atoms, 3,150 k-points, bands at 288 k-points, spin-polarised): 12 s on 16 vCPUs (AMD EPYC).", "Our DFT code, r²SCAN single point with density of states (4 atoms, 1,944 k-points, spin-polarised): 25 s on 4 vCPUs (AMD EPYC).", "Our DFT code, r²SCAN+SOC single point with density of states (4 atoms, 1,944 k-points): 26 s on 16 vCPUs (AMD EPYC).", "Together these used 42 vCPU-minutes."]}}